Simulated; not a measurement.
{"formula": "Ni3Pt2", "space_group": "Pm", "property": "Bader charges", "method": {"name": "r²SCAN, with Bader's analysis of the density", "program": "our DFT code", "known_error": "In our tests on over 100 crystals, our DFT code's and VASP's mean charges of an element differed by 0.01 e in the median, and by about 0.3 e at most, in perchlorates, where our DFT code's match a calculation with all the electrons."}, "notes": ["Sites are numbered by element in the order of the structure's list, and are given only where an element's atoms differ by 0.05 e or more.", "A Bader charge is not an oxidation state: in a salt it's usually smaller, and in an alloy it also counts how the atoms share the space.", "Our own script averages the atoms' charges, and gives any maximum of the density on a bond between two like atoms of a non-metal or metalloid to those atoms.", "Electrons between the atoms, as in an electride, count as an atom's unless the density has a maximum there.", "The values leave out spin–orbit coupling.", "The remaining notes are on the crystal's structure and ground state.", "r²SCAN can give a metal moments that are too large, or that the real one lacks, and can choose the wrong order."], "values": {"mean_charges_e": {"Ni": 0.27, "Pt": -0.4}, "charges_of_unlike_sites_e": {"Ni1": 0.24, "Ni2": 0.36, "Ni3": 0.25, "Ni4": 0.32, "Ni5": 0.21, "Ni6": 0.22, "Pt1": -0.27, "Pt2": -0.44, "Pt3": -0.46, "Pt4": -0.43}, "mean_basin_volumes_Å3": {"Ni": 10.5, "Pt": 16.2}}, "structure": {"cell": {"a": 6.352, "b": 2.677, "c": 7.752, "beta": 104.13}, "sites": [["Ni", "1a", 0, 0, 0], ["Ni", "1a", 0.1817, 0, 0.6006], ["Ni", "1a", 0.3744, 0, 0.1835], ["Ni", "1a", 0.5627, 0, 0.7862], ["Ni", "1b", 0.0916, 0.5, 0.2758], ["Ni", "1b", 0.2815, 0.5, 0.8949], ["Pt", "1a", 0.7987, 0, 0.3882], ["Pt", "1b", 0.4622, 0.5, 0.4903], ["Pt", "1b", 0.6766, 0.5, 0.0732], ["Pt", "1b", 0.8905, 0.5, 0.7105]], "relaxed_in": "r²SCAN", "starting_structure": "a calculated one from the Alexandria database"}, "ground_state": {"method": "r²SCAN", "program": "our DFT code", "energy_above_hull_meV_per_atom": 35, "magnetic_order": "ferromagnetic"}, "run_times": {"this_property": ["Our DFT code, r²SCAN single point with Bader charges (10 atoms, 728 k-points, spin-polarised): 3.2 min on 16 vCPUs (AMD EPYC)."]}}